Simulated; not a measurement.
{"formula": "La3AgN", "space_group": "Cmcm", "property": "plasma frequency and Fermi velocity", "method": {"name": "r²SCAN+rVV10", "program": "The DFT code and BoltzTraP2 26.3.1", "known_error": "In our tests on 28 metals, its plasma frequencies missed the measured ones by 13% in the median and were mostly too high, most of all in the magnets Fe and FeSn, at 1.7 and 2.6 times the measured."}, "notes": ["BoltzTraP2 interpolated the bands from 2574 irreducible k-points. The sums over the Fermi surface are at 300 K, without spin–orbit coupling. The plasma frequency is Drude's, unscreened. All electrons are taken to have one mean free path λ, which isn't calculated. Correlations that make electrons heavier are left out."], "caution": "The crystal's structure or ground state is in some doubt; see the notes after the results.", "values": {"plasma_frequency_eV": 2.73, "rms_fermi_velocity_1e5_m_per_s": 2.87, "resistivity_times_mean_free_path_1e-16_ohm_m2": 20.1, "lowest_plasma_frequency_eV": 2.28, "highest_plasma_frequency_eV": 2.97, "resistivity_times_mean_free_path_along_best_axis_1e-16_ohm_m2": 17.5, "resistivity_times_mean_free_path_along_worst_axis_1e-16_ohm_m2": 27.3}, "structure": {"cell": {"a": 3.727, "b": 13.644, "c": 10.145}, "sites": [["La", "4c", 0, 0.0562, 0.25], ["La", "8f", 0, 0.3799, 0.0563], ["Ag", "4c", 0, 0.7481, 0.25], ["N", "4a", 0, 0, 0]], "relaxed_in": "r²SCAN+rVV10", "starting_structure": "a calculated one from the Alexandria database"}, "ground_state": {"method": "r²SCAN+rVV10", "program": "dft", "energy_above_hull_meV_per_atom": 34, "magnetic_order": "none"}, "notes_on_the_results": {"notes": ["The plasma frequency is 2.97 eV along c, 2.89 along a and 2.28 along b, with a root mean square of 2.73. On their own k-mesh, these sums have 0.90 states per eV and atom at the Fermi level.", "The resistivity times λ is 17.5 × 10⁻¹⁶ Ω m² along a, 18.1 along c and 27.3 along b, with a harmonic mean of 20.1.", "The remaining notes are on the crystal's structure and ground state.", "The crystal lies 34 meV per atom above another structure of this formula, one built by analogy with a form of La₃ZnN, in space group Pnma."]}, "run_times": {"this_property": ["r²SCAN+rVV10 single point with band energies, 10 runs (10 atoms, 180 k-points): from 15 s (bands at 68 k-points) to 55 s (bands at 1,050 k-points) on 16 vCPUs (AMD EPYC), summing to 5.3 min.", "BoltzTraP2, band interpolation and Boltzmann transport, 5 runs (10 atoms, 8 bands): from 2 s (68 irreducible k-points) to 44 s (2,574 irreducible k-points) on 4 vCPUs, summing to 60 s.", "Together these used 89 vCPU-minutes."]}}